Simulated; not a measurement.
{"formula": "KCeTeBr2", "space_group": "Cmcm", "property": "orbital make-up of the electronic states", "method": {"name": "r²SCAN+rVV10, with Löwdin's projections of the states", "program": "our DFT code", "known_error": "In our tests on 61 crystals, our DFT code and VASP agreed within 0.05 eV on a centre and 1 point on a share nine times in ten, but another choice of orbitals often changes a share by 10 to 60% of itself, and typically moves a centre by 0.1 eV, or by 0.3 for an early metal's d and 0.7 for a metal's p."}, "notes": ["Our DFT code projects the states on free atoms' orbitals, made orthogonal by Löwdin's method, and our own script averages over energy, so counts and shares are approximate.", "A shell's centre is the mean energy of the middle 80% of its filled states, over all its element's atoms, and its marks are the means around their 10% and 90% points. Its count includes its share of the bonds, so a formally empty shell has one too.", "Energies are from the valence-band top, and states are counted down to −12 eV, or −17 for K 3p, Ce 5d, Te 5s, Te 5p and Br 4p. A shell may have gaps between its marks, so its centre is a mean and needn't be a level. Weight in a distant band can pull a mark far out, and the centre too.", "The shares of the highest filled and the lowest empty state are means over any states that are degenerate with them. Those within 0.3 eV can differ, since a flatter band nearby can outweigh that state.", "The rest of the states lies in shells that aren't named, such as most elements' outer s, or in no orbital, as between the atoms. Most metals' empty p shells aren't projected on, so their neighbours' counts and shares take in part of that weight.", "The d shell of Ce is wide enough to take in part of the neighbours' states, so its weight in the filled states can be too high.", "These states are calculated without spin–orbit coupling, which would split Br 4p, Ce 4f and Te 5p.", "The remaining notes are on the crystal's structure and ground state.", "r²SCAN leaves the 4f electron of trivalent Ce at the Fermi level, which can make an insulator a metal. A partly filled 4f shell has several states in r²SCAN, and a calculation can end in one that is up to 0.1 eV per atom above the lowest.", "Beside the open 4f shell of trivalent Ce, Eu or Yb, the gap in r²SCAN+rVV10 usually opens at the 4f levels, and was 4 to 8 times too narrow in our tests on five oxides.", "r²SCAN+rVV10 can choose the wrong magnetic order, or give one to a crystal that really has none."], "values": {"filled_shells": {"K 3p": {"electrons_per_atom": 6.0, "centre_eV": -13.55, "lower_mark_eV": -13.6, "upper_mark_eV": -13.5}, "Ce 5d": {"electrons_per_atom": 1.7, "centre_eV": null, "lower_mark_eV": null, "upper_mark_eV": -1.7}, "Ce 4f": {"electrons_per_atom": 1.2, "centre_eV": -0.19, "lower_mark_eV": -1.9, "upper_mark_eV": 0.0}, "Te 5s": {"electrons_per_atom": 1.7, "centre_eV": -10.48, "lower_mark_eV": -10.7, "upper_mark_eV": -10.3}, "Te 5p": {"electrons_per_atom": 4.6, "centre_eV": -2.0, "lower_mark_eV": -3.2, "upper_mark_eV": -1.1}, "Br 4p": {"electrons_per_atom": 5.5, "centre_eV": -2.86, "lower_mark_eV": -3.6, "upper_mark_eV": -2.2}}, "shares_within_0.3_eV_of_the_valence_band_top_percent": {"Ce 4f": 100}, "shares_within_0.3_eV_of_the_conduction_band_bottom_percent": {"Ce 5d": 81, "Ce 4f": 14, "Te 5p": 1, "the rest": 3}, "shares_of_the_highest_filled_state_percent": {"Ce 4f": 100}, "shares_of_the_lowest_empty_state_percent": {"Ce 5d": 97, "the rest": 3}}, "structure": {"cell": {"a": 4.573, "b": 18.072, "c": 8.967}, "sites": [["K", "4c", 0, 0.2913, 0.25], ["Ce", "4a", 0, 0, 0], ["Te", "4c", 0, 0.5006, 0.25], ["Br", "8f", 0, 0.1592, 0.5051]], "relaxed_in": "r²SCAN+rVV10", "starting_structure": "a calculated one from the Alexandria database"}, "ground_state": {"method": "r²SCAN+rVV10", "program": "our DFT code", "energy_above_hull_meV_per_atom": 69, "magnetic_order": "antiferromagnetic"}, "notes_on_the_results": {"notes": ["Part of Ce 5d lies far down, among the s bands, which pull its lower mark down to −10.5 eV, and can pull its centre too, which comes out at −3.38 eV, so neither is given as a value.", "The highest energy at which K 3p holds most of the states is −13.36 eV, and the next band begins 2.45 eV above that."]}, "run_times": {"this_property": ["Our DFT code, r²SCAN+rVV10 single point with density of states (10 atoms, 196 k-points, 1,183-point k-mesh for the density of states, spin-polarised): 3.8 min on 16 vCPUs (Intel Xeon)."]}}